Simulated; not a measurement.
{"material": "Pd2In3", "structure_type": "space group P-3m1", "space_group": "P-3m1 (164)", "method": "Plane-wave PAW DFT, on a perfect, fully ordered crystal. r²SCAN, PBEsol and RPBE each relaxed it at 0 K within its space group, and searched its primitive cell for a lower electronic or magnetic state. Each keeps its own lattice. The main method is r²SCAN, whose lattice and moments any further method takes, with no such search. Spin–orbit coupling is left out unless it's named. Each film or square line is a flawless single crystal at 295 K, with the bulk's bands, and with walls that are assumed to scatter every electron diffusely. Grain boundaries, liners, surface states and confinement are left out, so the narrowest widths only show that model's limit. It's solved in the relaxation-time approximation, in which each state takes the transport time of the nearest patch of the Fermi surface in the bulk's full Boltzmann solution for scattering by phonons. A mean is over 192 evenly spread orientations, as for long grains in series.", "lab_check": "This model passed its lab check on elemental metals' films. With diffuse faces the main method differed from 16 measured rises in resistivity of thin single-crystal films, of 6 elemental metals and nearly all from one laboratory, by 39% on average (12 too low), where our limit for passing is 50%, and gave about half of the one magnet's. It differed from 12 less certain values by a factor of 1.5 on average. An earlier study of this model missed a stricter limit on more films. Lines are unchecked. No compound has a firm check.", "conventional_cell_by_method": {"r²SCAN": {"a_A": 4.5623, "c_A": 5.5406}, "PBEsol": {"a_A": 4.5353, "c_A": 5.5045}, "RPBE": {"a_A": 4.6746, "c_A": 5.6483}}, "primitive_cell_in_r²SCAN": {"vectors_A": [[4.5623, 0.0, 0.0], [-2.2812, 3.9511, 0.0], [0.0, 0.0, 5.5406]], "fractional_sites": [["Pd", 0.3333, 0.6667, 0.1497], ["Pd", 0.6667, 0.3333, 0.8503], ["In", 0.0, 0.0, 0.0], ["In", 0.3333, 0.6667, 0.6451], ["In", 0.6667, 0.3333, 0.3549]]}, "largest_difference_from_a_fuller_solution_on_the_Cartesian_axes_at_5_to_20_nm_percent": {"r²SCAN": 0.4, "PBEsol": 0.4, "RPBE": 0.6, "r²SCAN with spin–orbit coupling": 0.7}, "widths_nm": [2, 3, 4, 5, 7, 10, 15, 20, 30, 50], "mean_resistivity_uohm_cm": {"r²SCAN": {"bulk": 9.05, "film": [40.3, 31.1, 26.3, 23.2, 19.5, 16.5, 14.0, 12.8, 11.5, 10.4], "line": [84.5, 59.7, 47.2, 39.7, 30.9, 24.3, 19.1, 16.5, 13.9, 11.8]}, "PBEsol": {"bulk": 9.34, "film": [40.3, 31.2, 26.4, 23.3, 19.6, 16.7, 14.3, 13.0, 11.7, 10.7], "line": [83.7, 59.3, 46.9, 39.5, 30.9, 24.4, 19.2, 16.6, 14.1, 12.0]}, "RPBE": {"bulk": 13.5, "film": [48.1, 37.8, 32.3, 28.9, 24.7, 21.4, 18.8, 17.4, 16.0, 15.0], "line": [92.9, 66.8, 53.6, 45.6, 36.4, 29.4, 23.9, 21.2, 18.5, 16.4]}, "r²SCAN with spin–orbit coupling": {"bulk": 9.24, "film": [40.7, 31.5, 26.5, 23.4, 19.7, 16.7, 14.3, 13.0, 11.7, 10.6], "line": [85.1, 60.2, 47.6, 40.0, 31.2, 24.6, 19.3, 16.7, 14.1, 12.0]}}, "least_and_most_of_the_orientations_tried_in_r²SCAN_uohm_cm": {"film": {"5 nm": [16.7, 31.6], "10 nm": [12.6, 21.7], "20 nm": [10.0, 16.3]}, "line": {"5 nm": [28.5, 50.6], "10 nm": [18.2, 30.4], "20 nm": [12.8, 20.3]}}, "by_top_face_in_r²SCAN_uohm_cm": {"(0001), with the current along [11-20]": {"film": {"5 nm": 17.4, "10 nm": 12.6, "20 nm": 10.0}, "line": {"5 nm": 32.8, "10 nm": 20.1, "20 nm": 13.7}}, "(0001), with the current at right angles to [11-20]": {"film": {"5 nm": 17.4, "10 nm": 12.6, "20 nm": 10.0}, "line": {"5 nm": 28.5, "10 nm": 18.2, "20 nm": 12.8}}, "(10-10), with the current along [-12-10]": {"film": {"5 nm": 22.3, "10 nm": 15.3, "20 nm": 11.4}, "line": {"5 nm": 32.7, "10 nm": 20.1, "20 nm": 13.7}}, "(10-10), with the current at right angles to [-12-10]": {"film": {"5 nm": 24.4, "10 nm": 18.9, "20 nm": 15.5}, "line": {"5 nm": 35.1, "10 nm": 24.8, "20 nm": 18.7}}, "(11-20), with the current along [0001]": {"film": {"5 nm": 23.5, "10 nm": 18.5, "20 nm": 15.4}, "line": {"5 nm": 35.1, "10 nm": 24.8, "20 nm": 18.7}}, "(11-20), with the current at right angles to [0001]": {"film": {"5 nm": 16.7, "10 nm": 12.8, "20 nm": 10.5}, "line": {"5 nm": 28.5, "10 nm": 18.2, "20 nm": 12.8}}, "(10-11), with the current along [-12-10]": {"film": {"5 nm": 20.3, "10 nm": 14.3, "20 nm": 10.9}, "line": {"5 nm": 32.6, "10 nm": 20.0, "20 nm": 13.6}}, "(10-11), with the current at right angles to [-12-10]": {"film": {"5 nm": 30.9, "10 nm": 21.2, "20 nm": 15.7}, "line": {"5 nm": 49.6, "10 nm": 29.7, "20 nm": 19.6}}}, "mean_resistivity_of_a_10_nm_line": {"range_across_methods_as_percent_of_their_mean": 20.0, "over_copper's_in_the_same_functional": {"r²SCAN": 2.99, "PBEsol": 3.03, "RPBE": 3.39, "r²SCAN with spin–orbit coupling": 3.03}}, "mean_resistivity_of_a_5_nm_line": {"range_across_methods_as_percent_of_their_mean": 15.0, "over_copper's_in_the_same_functional": {"r²SCAN": 2.73, "PBEsol": 2.75, "RPBE": 2.96, "r²SCAN with spin–orbit coupling": 2.76}}, "run_times": ["r²SCAN relaxation of the crystal, with a search for lower electronic states, in the DFT code (5 atoms): 71 s on 32 vCPUs (AMD EPYC 9755).", "PBEsol relaxation of the crystal, with a search for lower electronic states, in the DFT code (5 atoms): 94 s on 32 vCPUs (Intel Xeon).", "RPBE relaxation of the crystal, with a search for lower electronic states, in the DFT code (5 atoms): 63 s on 32 vCPUs (AMD EPYC 9755).", "r²SCAN phonons and phonon-limited resistivity, in the DFT code (5 atoms): 100 s on one H100.", "PBEsol phonons and phonon-limited resistivity, in the DFT code (5 atoms): 85 s on one H100.", "RPBE phonons and phonon-limited resistivity, in the DFT code (5 atoms): 73 s on one H100.", "r²SCAN with spin–orbit coupling phonons and phonon-limited resistivity, in the DFT code (5 atoms): 288 s on one H100."]}